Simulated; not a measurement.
{"formula": "TlMnCl3", "space_group": "Pnma", "property": "relaxed structure and formation energy", "method": {"name": "r²SCAN+U (U = 1.7 eV on Mn)", "program": "our DFT code", "known_error": "On oxides and halides with a U in our tests, it missed measured formation enthalpies by 0.03 eV per atom and volumes by 1% on average. Its competing phases and elements may have used any of our builds. Put on one zero, their energies agreed within 0.13 meV per atom in nine of ten, but about one magnetic run in fifty ended in another state."}, "notes": ["A learned potential took the relaxation's first steps, and DFT finished it. No distortion of lower symmetry was looked for, except any that an order of spins or orbitals brings, so the crystal may be unstable against one.", "The values with spin–orbit coupling rest on a further run, with no atom moved and the spins started along c. All the others leave it out. In our tests on six compounds, our DFT code and VASP differed by 0.01 eV per atom on average in the coupling's effect on the formation energy.", "The hull is built from a list of measured and predicted phases of these elements, in the same method. Most of those were relaxed by a learned potential and then loosely by DFT, which in a few left the potential's cell as it was.", "The energies of the metals with a U, and of O₂, F₂ and Cl₂, each have a shift that is fitted to measured formation enthalpies.", "A label such as Cl1 counts that element's sites, in the structure's order.", "The formation energy is relative to hcp Tl, Mn's fitted energy and Cl₂'s fitted energy.", "The relaxed crystal is itself among the listed phases, one from the Materials Project.", "In our tests on five chlorides and bromides, the gap in r²SCAN with a U was up to 1.5 eV too narrow.", "With spin–orbit coupling a gap in r²SCAN+U is usually too narrow, so it needn't be nearer the real one than the gap without.", "r²SCAN+U can choose the wrong magnetic order, or give one to a crystal that really has none."], "structure": {"cell": {"a": 7.092, "b": 10.077, "c": 7.074}, "sites": [["Tl", "4c", 0.0303, 0.25, 0.5052], ["Mn", "4a", 0, 0, 0], ["Cl", "4c", 0.4976, 0.25, 0.4552], ["Cl", "8d", 0.2189, 0.5226, 0.2812]], "relaxed_in": "r²SCAN+U (U = 1.7 eV on Mn)", "before_relaxation": {"source": "a calculated one from the Materials Project", "space_group": "Pnma", "cell": {"a": 7.044, "b": 10.042, "c": 7.061}, "sites": [["Tl", "4c", 0.0152, 0.25, 0.5003], ["Mn", "4a", 0, 0, 0], ["Cl", "4c", 0.4977, 0.25, 0.4617], ["Cl", "8d", 0.2196, 0.5189, 0.2805]]}}, "values": {"formation_energy_eV_per_atom": -1.475, "energy_above_hull_meV_per_atom": 9, "band_gap_eV": 4.57, "gap_is_direct": false, "least_direct_gap_eV": 4.59, "density_g_per_cm3": 4.8, "volume_Å3_per_atom": 25.28, "magnetic_order": "antiferromagnetic", "kind_of_order_is_decided_in_this_method": true, "net_moment_μB_per_formula_unit": 0.0, "formation_energy_with_spin_orbit_eV_per_atom": -1.436, "band_gap_with_spin_orbit_eV": 4.24, "dimensions_of_bonding": 3, "is_polar": false, "nearest_neighbours_Å": {"Mn–Cl": 2.53, "Tl–Cl": 3.26}, "neighbours": {"Tl": "10 Cl at 3.26 to 3.82 Å [2 more Cl at 4.07 Å]", "Mn": "6 Cl (4 at 2.53 and 2 at 2.54 Å) [MnCl₆ octahedron]", "Cl1": "2 Mn at 2.54 Å (166° apart) and 4 Tl (2 at 3.26 to 3.33 and 2 at 3.79 to 3.82 Å)", "Cl2": "2 Mn at 2.53 Å (162° apart) and 3 Tl (1 at 3.26, 1 at 3.44 and 1 at 3.50 Å)"}, "lowest_mixture_of_other_formulas": [{"formula": "Tl4Mn3Cl10", "space_group": "I4/mmm", "share_of_atoms": 0.85, "formation_energy_eV_per_atom": -1.436, "structure_is_from": "Alexandria"}, {"formula": "MnCl2", "space_group": "R-3m", "share_of_atoms": 0.15, "formation_energy_eV_per_atom": -1.637, "structure_is_from": "the Materials Project"}], "energy_above_that_mixture_meV_per_atom": -8}, "measured": ["Measured on TlMnCl3 (phase not stated): density 4.74 g/cm³ (297 K, immersion in n-dodecane).", "Measured on TlMnCl3 (phase not stated): density 4.76 g/cm³ (immersion in toluene)."], "notes_on_the_results": {"notes": ["Through its 10 Cl, Tl shares faces with 2 Tl and 4 Mn, edges with 4 Tl and 4 Mn, and corners with 8 Tl. Through its 6 Cl, Mn shares faces with 4 Tl, edges with 4 Tl, and corners with 6 Mn (Mn–Cl–Mn 162 to 166°).", "The crystal lies 9 meV per atom above another structure of this formula, one from the Materials Project in space group Pnma too but with its atoms arranged differently. That structure has a formation energy of −1.484 eV per atom and 25.5 Å³ per atom, and is listed with 20 atoms in its primitive cell. On its own mesh of k-points, that structure's gap is 3.3 eV in r²SCAN+U (a full calculation may find another magnetic order, and a gap that differs by about 1 eV).", "Occupations of the d shells' natural orbitals, out of 1 for each spin, with U = 1.7 eV on Mn: Mn, majority 1.00 × 3, 0.99 × 2 and minority 0.10, 0.09, 0.03 × 3.", "The band gap is indirect, from the zone-boundary point k = (0, 0.5, 0.5) to the zone-boundary point k = (0.5, 0, 0.5). The least direct gap lies at the zone-boundary point k = (0, 0.5, 0.5). Here k is in the reciprocal axes of the conventional cell."]}, "run_times": {"relaxation_and_ground_state": ["Our DFT code, r²SCAN+U single point, 7 runs (20 atoms, spin-polarised): from 23 s (24 k-points, light settings) to 29 s (24 k-points) on 4 vCPUs (Intel Xeon), summing to 2.9 min.", "Our DFT code, r²SCAN+U single point, 13 runs (spin-polarised, light settings): from 8 s (20 atoms, 24 k-points) to 20 s (40 atoms, 12 k-points) on 16 vCPUs, summing to 3.5 min.", "Our DFT code, r²SCAN+U relaxation, 3 runs (20 atoms, spin-polarised): from 27 s (72 k-points, 5 steps) to 31 s (72 k-points, 2 steps) on 16 vCPUs, summing to 89 s.", "Our DFT code, r²SCAN+U single point with band energies, 3 runs (20 atoms, spin-polarised): from 16 s (18 k-points, bands at 11 k-points) to 58 s (72 k-points, bands at 54 k-points) on 16 vCPUs (Intel Xeon), summing to 2.0 min.", "Our DFT code, r²SCAN+U+SOC single point with band energies, 2 runs (20 atoms, 18 k-points): 40 s (bands at 11 k-points) and 61 s (with a search for the band edges over many further k-points) on 16 vCPUs (Intel Xeon).", "Together these used 2.5 vCPU-hours."]}}